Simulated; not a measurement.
{"material": "4 layers of WSe₂, stacked as AbA CaC BcB CbC", "series": ["4 layers of WSe₂: the stacking changes"], "method": "Plane-wave PAW DFT in VASP, with static nuclei and a dipole correction, for a free-standing stack. It's relaxed in r²SCAN+rVV10 at 380 eV and 12×12 k-points, and again in each of rev-vdW-DF2, optB86b-vdW and LDA, on that method's own lattice. The lattice is the lone layer's. HSE06-D3(BJ) gives single points on the r²SCAN+rVV10 structures, at 350 eV and 6×6 k-points. Levels are generalised Kohn–Sham ones, on the mesh and the lines of symmetry, or for HSE06 on its mesh and at the main method's edges and valleys. Spin–orbit coupling is left out unless it's named, and starts with spin were tried in r²SCAN+rVV10. Each layer's type of structure is assumed, and it may never have been made in that form. The stacking is chosen, and keeps its threefold symmetry. It needn't be the lowest. The FFT grids are set by hand, so that compared runs share them, and VASP warns wherever one is under its accurate size.", "definitions": "A stacking's letters are its planes' sites from the bottom, with capitals for the anions and a space between layers. Two layers are parallel if the sites run the same way from the first plane of each to its second. The binding energy is against the layers alone on the same lattice, per area of one interface, and a spacing is between the facing planes of atoms. The potential's step is the electrostatic potential in the vacuum above less that below, and so is positive where the dipole points up. An electron's vacuum level is that much higher below than above. The polarisation is the dipole per area, which is ε₀ times the step. The moved electrons are those that cross the middle of a gap as the layers are put together.", "known_errors": ["Against measurements, r²SCAN+rVV10's mean absolute error, as a share of their mean, is 16% for the steps of BN's and four dichalcogenides' parallel stacks of 2 to 6 layers (chiefly Wang et al., arXiv:2108.07659, and Cao et al., arXiv:2407.20303; 14 values, mostly too low; 18% in changes between like cases, with 13 of 16 the right way; mark met); 0.3% for hexagonal layers' lattice constants, against their bulk crystals' (11 values, mostly too high; 2.2% in changes between like cases, with 53 of 53 the right way; mark met); 1.6% for the distances between layers' middles, against their bulk crystals' (13 values, mostly too high; 3.4% in changes between like cases, with 67 of 67 the right way; mark met). The marks are our own, and were set beforehand.", "r²SCAN+rVV10's steps are 10% off measured ones in bilayers and 20% in thicker stacks, for BN and dichalcogenides. It puts MoS₂'s above those of WS₂, MoSe₂ and WSe₂, where the one study of all four puts it lowest.", "The LDA has no long-range dispersion. Its binding energies in an early sample of bilayers differ from r²SCAN+rVV10's by 34% (144 cases, mostly below, and 50% at worst).", "Band edges and gaps weren't checked against measurements. These methods' gaps, HSE06's included, are usually under a free layer's quasiparticle gap."], "layers": [{"layer": "WSe₂", "structure": "trigonal prismatic (H)", "r²SCAN+rVV10": {"own_lattice_constant_A": 3.303, "strain_percent": 0.0, "size_of_its_own_step_V": 0.0}}], "each_layer_against_the_one_below": ["parallel", "parallel", "antiparallel"], "lattice_constant_A": {"r²SCAN+rVV10": 3.303, "rev-vdW-DF2": 3.299, "optB86b-vdW": 3.297, "LDA": 3.252}, "binding_energy_meV_per_A2": {"r²SCAN+rVV10": 22.03, "LDA": 12.78}, "spacings_from_the_bottom_A": {"r²SCAN+rVV10": [3.276, 3.271, 3.261], "rev-vdW-DF2": [3.184, 3.184, 3.176], "optB86b-vdW": [3.199, 3.199, 3.189], "LDA": [3.082, 3.089, 3.066]}, "potential's_step_mV": {"r²SCAN+rVV10": 97.4, "rev-vdW-DF2": 106.7, "optB86b-vdW": 101.2, "LDA": 131.6, "HSE06-D3(BJ)": 91.7}, "methods_agree_on_its_sign": "yes", "polarisation_pC_per_m": {"r²SCAN+rVV10": 0.862, "rev-vdW-DF2": 0.945, "optB86b-vdW": 0.896, "LDA": 1.165, "HSE06-D3(BJ)": 0.812}, "rise_of_the_mean_potential_at_the_atoms_from_each_layer_to_the_next_mV": {"r²SCAN+rVV10": [54.8, 48.3, -6.8], "rev-vdW-DF2": [62.1, 52.6, -9.2], "rev-vdW-DF2 with spin–orbit coupling": [61.4, 51.8, -8.8], "optB86b-vdW": [58.4, 49.9, -8.3], "LDA": [77.6, 64.4, -12.2], "HSE06": [52.4, 45.5, -7.1]}, "electrons_moved_up_across_each_gap_1e12_per_cm2": {"r²SCAN+rVV10": [-1.49, -1.46, 0.1]}, "gap_eV": {"r²SCAN+rVV10": 1.265, "rev-vdW-DF2": 1.071, "rev-vdW-DF2 with spin–orbit coupling": 0.913, "optB86b-vdW": 1.099, "LDA": 0.986, "HSE06": 1.662}, "valence_and_conduction_edges_against_the_vacuum_above_eV": {"r²SCAN+rVV10": [-5.048, -3.783], "rev-vdW-DF2": [-5.063, -3.992], "rev-vdW-DF2 with spin–orbit coupling": [-4.979, -4.065], "optB86b-vdW": [-5.03, -3.931], "LDA": [-5.032, -4.046], "HSE06": [-5.227, -3.565]}, "their_places": {"r²SCAN+rVV10": ["Γ, with 18%, 48%, 29% and 5% on the layers from the bottom", "0.53 of the way from Γ to K, with 5%, 23%, 46% and 26% on the layers from the bottom"], "rev-vdW-DF2 with spin–orbit coupling": ["K, with 99%, 1%, 0% and 0% on the layers from the bottom", "0.56 of the way from Γ to K, with 8%, 31%, 49% and 12% on the layers from the bottom"], "HSE06": ["Γ, with 17%, 47%, 30% and 6% on the layers from the bottom", "0.53 of the way from Γ to K, with 6%, 23%, 45% and 26% on the layers from the bottom"]}, "r²SCAN+rVV10_structure": {"cell_A": [[2.8606, -1.6516, 0.0], [2.8606, 1.6516, 0.0], [0.0, 0.0, 37.0]], "fractional_positions": {"Se": "0.0000 0.0000 0.1871; 0.0000 0.0000 0.2772; 0.6667 0.6667 0.3657; 0.6667 0.6667 0.4559; 0.3333 0.3333 0.5443; 0.3333 0.3333 0.6344; 0.6667 0.6667 0.7226; 0.6667 0.6667 0.8127", "W": "0.3333 0.3333 0.2321; 0.0000 0.0000 0.4108; 0.6667 0.6667 0.5894; 0.3333 0.3333 0.7677"}}, "run_times": ["r²SCAN+rVV10 relaxation in VASP, 3 runs (3 atoms): 64 to 145 s each on 8 vCPUs (AMD EPYC).", "r²SCAN+rVV10 relaxation in VASP (12 atoms): 458 s on 16 vCPUs (Intel Xeon).", "r²SCAN+rVV10 single point and bands in VASP (12 atoms): 314 s on 32 vCPUs (AMD EPYC).", "rev-vdW-DF2 relaxation in VASP, 3 runs (3 to 12 atoms): 63 to 549 s each on 8 vCPUs (AMD EPYC).", "rev-vdW-DF2 single point and bands in VASP (12 atoms): 195 s on 16 vCPUs (Intel Xeon).", "rev-vdW-DF2 single point and bands with spin–orbit coupling in VASP (12 atoms): 812 s on 32 vCPUs (AMD EPYC).", "optB86b-vdW relaxation in VASP, 3 runs (3 to 12 atoms): 81 to 293 s each on 8 vCPUs (AMD EPYC, Intel Xeon).", "optB86b-vdW single point and bands in VASP (12 atoms): 148 s on 16 vCPUs (AMD EPYC).", "LDA relaxation in VASP, 3 runs (3 to 12 atoms): 29 to 280 s each on 8 vCPUs (AMD EPYC, Intel Xeon).", "LDA single point and bands in VASP (12 atoms): 89 s on 16 vCPUs (Intel Xeon).", "r²SCAN+rVV10 single points with spin in VASP (12 atoms): 687 s on 16 vCPUs (Intel Xeon).", "r²SCAN+rVV10 single points of the layers, together and alone, in VASP (12 atoms): 293 s on 16 vCPUs (Intel Xeon).", "HSE06-D3(BJ) single point in VASP (12 atoms): 1,363 s on 32 vCPUs (AMD EPYC)."]}